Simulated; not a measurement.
{"material": "AlN with Mg on 25% of the cation sites and Ta on 12.5% of the cation sites, as a (0001) film at +3% biaxial strain", "series": ["AlN with 2n Mg on cation sites and n Ta on cation sites, in a cell of 48 formula units, as a film at +3% strain: the number n changes", "AlN with 12 Mg on cation sites and 6 Ta on cation sites, in a cell of 48 formula units, as a film: the strain changes"], "method": "Plane-wave PAW DFT in our DFT code, with static nuclei, in a neutral periodic cell of 48 formula units, Al30Mg12Ta6N48. Structures were searched with the learned potential PET-MAD, which also proposed the steps, and relaxed on r²SCAN+rVV10's forces at the k-point (¼, ¼, ¼). Values in r²SCAN, PBEsol and LDA are each relaxed again in that functional, on its own lattice, and HSE06's are single points on the r²SCAN+rVV10 structures. Energies, gaps and charges are taken on four k-points that include Γ, after a search for lower electronic states, which also tries spin in the main method, and in the others if the gap is narrow. A gap is between the last filled and the first empty level there, a defect's included. The smooth cutoff is centred at 570 eV, or 510 eV in HSE06. The film is a bulk cell with no surfaces, whose plane is held at this strain from the same composition's stress-free wurtzite phase (positive is tensile). Its height is free. The cations are in one fixed quasi-random arrangement. Coordinations are Hoppe's effective ones, with their weighted bond lengths. The layered structure is the wurtzite's own cell, relaxed with each column's mean buckling held at zero, so it needn't be a minimum. Two cells' levels are lined up by the mean electrostatic potential at their N atoms. There is no vibrational, surface or interface energy.", "known_errors": ["The checks against measurements give mean differences, for r²SCAN+rVV10 unless another method is named. Our marks were set beforehand. A value's is in brackets, and changes between compositions or stresses have to be within 50% of their size, with 80% going the right way.", "The lattice constant a, against AlScN and GaScN films: 0.8% off on 13 values (mark 1%); the changes are 31% off; 9 of 9 go the right way. This met our marks.", "The ratio c/a, against AlScN, AlBN, GaScN and ZnMgO films: 0.9% off on 20 values (mark 1.5%); the changes are 33% off; 12 of 12 go the right way. This met our marks.", "The HSE06 gap, against AlScN, AlBN, AlYN and ZnMgO films: 12% off on 13 values (mark 10%); the changes are 39% off; 7 of 8 go the right way. This missed our marks.", "The dopant's share past which rock salt is lower than wurtzite, against where it first appears in films: 33% off on 4 values (mark 25%). This missed our marks. It's 49% against 35 to 40% in AlScN, 37% against 58% in ZnMgO, and 19% against 30% in AlCrN.", "Other dopants weren't checked, nor the effects of vacancies or strain.", "VASP's r²SCAN+rVV10 differs by 1% on 7 energies (of 339 meV per formula unit on average).", "In undoped crystals, on 33 energies (of 350 meV per formula unit on average), the differences from the RPA are 3% for r²SCAN+rVV10, 5% for r²SCAN, 9% for PBEsol, 6% for LDA and 4% for HSE06.", "A doped cell's stress-free phases are searched twice, the second time harder. So a lower form may remain.", "Another quasi-random arrangement of the dopants changed 36 energies between phases by 5% on average, and 27 meV per formula unit at most."], "energy_over_the_wurtzite_phase_meV_per_formula_unit": {"layered hexagonal (held flat)": {"r²SCAN+rVV10": 49.7, "r²SCAN": 60.3, "PBEsol": 28.9, "LDA": 18.8, "HSE06": 55.0, "methods_agree_on_the_sign": "yes"}}, "lowest_of_these": {"r²SCAN+rVV10": "wurtzite", "r²SCAN": "wurtzite", "PBEsol": "wurtzite", "LDA": "wurtzite", "HSE06": "wurtzite"}, "changes": {"from": "AlN with Mg on 25% of the cation sites and Ta on 12.5% of the cation sites, as a (0001) film at 0% biaxial strain", "the layered hexagonal (held flat) phase's energy over the wurtzite phase's, in meV per formula unit": {"r²SCAN+rVV10": -176.1, "r²SCAN": -174.7, "PBEsol": -166.9, "LDA": -171.0, "HSE06": -173.8, "methods_agree_on_the_sign": "yes"}, "the wurtzite phase's gap, in eV": {"r²SCAN+rVV10": 0.14, "r²SCAN": 0.16, "PBEsol": 0.15, "LDA": 0.13, "HSE06": 0.12, "methods_agree_on_the_sign": "yes"}, "the wurtzite phase's last filled and first empty levels, in eV": {"HSE06": [-0.06, 0.06]}}, "phases": {"wurtzite": {"search": "PET-MAD relaxed 17 starts, of which 17 kept this phase, and r²SCAN+rVV10 refined 1.", "r²SCAN+rVV10": {"a_A": 3.314, "c_A": 4.868, "c_over_a": 1.469, "mean_u": 0.4025, "least_and_most_buckling_of_a_column_A": [0.28, 0.6], "volume_per_cation_site_A3": 23.15, "by_element": {"Al": {"coordination": 3.8, "bond_A": 1.917, "bader_charge_e": 2.49}, "Ta": {"coordination": 4.0, "bond_A": 1.964, "bader_charge_e": 2.52}, "Mg": {"coordination": 3.9, "bond_A": 2.07, "bader_charge_e": 1.7}, "N": {"coordination": 3.8, "bond_A": 1.953, "bader_charge_e": -2.3}}, "mean_stress_in_the_plane_GPa": 8.1}, "r²SCAN": {"a_A": 3.318, "c_A": 4.891}, "PBEsol": {"a_A": 3.323, "c_A": 4.842}, "LDA": {"a_A": 3.297, "c_A": 4.776}, "gap_eV": {"r²SCAN+rVV10": 2.05, "r²SCAN": 2.08, "PBEsol": 1.77, "LDA": 1.72, "HSE06": 2.87}}, "layered hexagonal (held flat)": {"r²SCAN+rVV10": {"a_A": 3.314, "c_A": 4.329, "c_over_a": 1.306, "mean_u": 0.5, "least_and_most_buckling_of_a_column_A": [0.0, 0.0], "volume_per_cation_site_A3": 20.59, "by_element": {"Al": {"coordination": 4.2, "bond_A": 1.918, "bader_charge_e": 2.52}, "Ta": {"coordination": 4.5, "bond_A": 1.984, "bader_charge_e": 2.53}, "Mg": {"coordination": 4.5, "bond_A": 2.044, "bader_charge_e": 1.7}, "N": {"coordination": 4.2, "bond_A": 1.953, "bader_charge_e": -2.32}}, "mean_stress_in_the_plane_GPa": -10.9}, "r²SCAN": {"a_A": 3.318, "c_A": 4.339}, "PBEsol": {"a_A": 3.323, "c_A": 4.327}, "LDA": {"a_A": 3.297, "c_A": 4.284}, "gap_eV": {"r²SCAN+rVV10": 1.04, "r²SCAN": 1.06, "PBEsol": 0.78, "LDA": 0.72, "HSE06": 1.72}, "last_filled_and_first_empty_levels'_shifts_from_the_wurtzite_phase_eV": {"HSE06": [0.35, -0.81]}}}, "r²SCAN+rVV10_structure_of_the_wurtzite_phase": {"cell_A": [[9.942, 0.0, 0.0], [0.0, 11.48, 0.0], [0.0, 0.0, 9.736]], "fractional_positions": {"Al": "0.9971 0.0017 0.9928; 0.1687 0.2506 0.9949; 0.9910 0.0014 0.5056; 0.1633 0.2566 0.5019; 0.9934 0.1680 0.7583; 0.1571 0.4196 0.7552; 0.9945 0.6647 0.2481; 0.1681 0.9243 0.2457; 0.9945 0.4882 0.4991; 0.9837 0.6582 0.7560; 0.1620 0.9279 0.7622; 0.3381 0.1677 0.2641; 0.5067 0.4086 0.2565; 0.5078 0.2503 0.4934; 0.3378 0.4880 0.9992; 0.5087 0.7529 0.9915; 0.5061 0.9287 0.2622; 0.5067 0.9170 0.7547; 0.8251 0.2504 0.9939; 0.6635 0.1610 0.2543; 0.6690 0.0011 0.5029; 0.8277 0.2523 0.5058; 0.6733 0.1622 0.7560; 0.8324 0.4161 0.7549; 0.6624 0.4945 0.9949; 0.8277 0.9192 0.2541; 0.6763 0.4931 0.5069; 0.8301 0.7545 0.5047; 0.6743 0.6620 0.7628; 0.8335 0.9195 0.7569", "Ta": "0.9992 0.1640 0.2399; 0.1595 0.7540 0.4877; 0.3330 0.1650 0.7373; 0.3323 0.6666 0.2361; 0.3320 0.6678 0.7616; 0.6742 0.6643 0.2376", "Mg": "0.1604 0.4173 0.2486; 0.9977 0.5000 0.0018; 0.1519 0.7588 0.9976; 0.3373 0.9995 0.0015; 0.5050 0.2525 0.0002; 0.3380 0.0014 0.4856; 0.5082 0.4167 0.7482; 0.3326 0.4877 0.4947; 0.5122 0.7517 0.5000; 0.6696 0.0008 0.9971; 0.8358 0.4158 0.2461; 0.8407 0.7555 0.9891", "N": "0.9979 0.9959 0.1988; 0.1723 0.2359 0.1931; 0.9981 0.1646 0.4430; 0.1528 0.4106 0.4588; 0.0007 0.0057 0.6973; 0.1561 0.2511 0.6992; 0.0000 0.1712 0.9559; 0.1785 0.4090 0.9490; 0.9982 0.5136 0.2107; 0.1616 0.7552 0.2196; 0.9933 0.6689 0.4542; 0.1465 0.9173 0.4436; 0.9963 0.4986 0.6982; 0.1676 0.7592 0.6923; 0.0021 0.6646 0.9369; 0.1569 0.9285 0.9505; 0.3348 0.0021 0.2235; 0.5003 0.2457 0.2180; 0.3295 0.1833 0.4605; 0.5176 0.4129 0.4519; 0.3331 0.9945 0.7053; 0.5068 0.2362 0.6921; 0.3246 0.1726 0.9318; 0.4996 0.4255 0.9569; 0.3462 0.5014 0.2030; 0.5018 0.7563 0.1999; 0.3290 0.6712 0.4373; 0.5158 0.9198 0.4512; 0.3184 0.5098 0.7090; 0.5034 0.7413 0.7127; 0.3398 0.6631 0.9639; 0.5012 0.9047 0.9433; 0.6685 0.9998 0.2113; 0.8296 0.2366 0.1942; 0.6727 0.1653 0.4510; 0.8323 0.4103 0.4588; 0.6697 0.9981 0.6990; 0.8359 0.2478 0.6993; 0.6748 0.1707 0.9427; 0.8202 0.4097 0.9490; 0.6573 0.5012 0.1959; 0.8387 0.7556 0.2089; 0.6826 0.6578 0.4371; 0.8352 0.9171 0.4510; 0.6822 0.5087 0.6986; 0.8288 0.7522 0.6987; 0.6610 0.6607 0.9599; 0.8455 0.9255 0.9436"}}, "run_times": ["one phase's search with PET-MAD, and its r²SCAN+rVV10 relaxations in our DFT code, 2 runs (96 atoms): 169 to 267 s each on 8 vCPUs (AMD EPYC).", "one phase's r²SCAN+rVV10 relaxations in our DFT code as a clamped film, with starts and steps from PET-MAD (96 atoms): 244 s on 8 vCPUs (Intel Xeon).", "one route's r²SCAN+rVV10 relaxations and elastic bands in our DFT code, with starts and steps from PET-MAD (96 atoms): 2,073 s on 8 vCPUs (Intel Xeon).", "r²SCAN+rVV10 single points in our DFT code, with a search for lower electronic states and Bader charges (96 atoms): 411 s on 8 vCPUs (AMD EPYC).", "the phases, bands and saddle relaxed again in r²SCAN, in our DFT code, with steps from PET-MAD (96 atoms): 599 s on 8 vCPUs (AMD EPYC).", "r²SCAN single points in our DFT code, with a search for lower electronic states (96 atoms): 261 s on 8 vCPUs (Intel Xeon).", "the phases, bands and saddle relaxed again in PBEsol, in our DFT code, with steps from PET-MAD (96 atoms): 516 s on 8 vCPUs (Intel Xeon).", "PBEsol single points in our DFT code, with a search for lower electronic states (96 atoms): 37 s on 8 vCPUs (AMD EPYC 9755).", "the phases, bands and saddle relaxed again in LDA, in our DFT code, with steps from PET-MAD (96 atoms): 660 s on 8 vCPUs (Intel Xeon).", "LDA single points in our DFT code, with a search for lower electronic states (96 atoms): 45 s on 8 vCPUs (Intel Xeon).", "HSE06 single points in our DFT code, with a search for lower electronic states (96 atoms): 58 s on one H100."]}